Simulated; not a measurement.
{"series": "Capture at the (-3/-4) level of defects on a site of Al in α-Al₂O₃", "what_changes": "the atom that is put in", "about": "These values are gathered from the members' own records, and the series may have further members that aren't given here. A pair of members is compared in the methods that have both. The methods disagree on it if two put it in opposite orders, each by more than any stated margin, and it's otherwise too close to tell if one is within that margin. Signs are counted likewise. A percentage is null where the mean size is within the margin. Agreement between methods doesn't show that they're right.", "quantities": [{"quantity": "the level above the valence band, in eV", "methods_and_checks": ["DFT, in supercells of 120 to 224 sites, with the screened hybrid HSE06, r²SCAN with 1/ε∞ of exact exchange (DD-r²SCAN), the middle-range hybrid HISS and plain r²SCAN. Each has its own band edges and its own curves, along the line between the two charges' minima. A small v is a vacancy. HSE06's levels passed their lab check, missing 55 measured ones, mostly in Si, Ge and GaN, by 0.13 eV on average (10% of the gap), while HISS's and r²SCAN's failed it. HSE06's differences within a host missed by 0.14 eV, nearly their own mean size, its only three in oxides were about 0.4 eV too shallow, and no gate oxide or silicon nitride was checked."], "members": [{"member": "P_Al", "note": "-3 is never the stable charge. Its own record has further notes.", "HSE06": 7.09, "DD-r²SCAN": 8.21, "HISS": 7.76, "r²SCAN": 6.39}, {"member": "Ru_Al", "note": "-3 is never the stable charge. -4 is never the stable charge. Its own record has further notes.", "HSE06": 7.82, "DD-r²SCAN": 9.3, "HISS": 8.85, "r²SCAN": 6.95}, {"member": "Rh_Al", "note": "-3 is never the stable charge. Its own record has further notes.", "HSE06": 7.38, "DD-r²SCAN": 8.74, "HISS": 8.35, "r²SCAN": 6.51}, {"member": "W_Al", "note": "-3 is never the stable charge. Its own record has further notes. ", "HSE06": 7.32, "DD-r²SCAN": 8.45, "HISS": 8.05, "r²SCAN": 6.59}, {"member": "Re_Al", "note": "-3 is never the stable charge. Its own record has further notes.", "HSE06": 6.87, "DD-r²SCAN": 8.25, "HISS": 7.66, "r²SCAN": 6.12}, {"member": "Ir_Al", "note": "-3 is never the stable charge. Its own record has further notes.", "HSE06": 6.42, "DD-r²SCAN": 7.68, "HISS": 7.27, "r²SCAN": 5.6}], "agreement": {"margin": 0.03, "all methods": {"on_each_member's_sign": {"agree": 6, "disagree": 0}, "on_each_pair's_order": {"agree": 13, "disagree": 2}}, "DD-r²SCAN against HSE06": {"on_each_member's_sign": {"agree": 6, "disagree": 0}, "on_each_pair's_order": {"agree": 14, "disagree": 1}, "mean_difference": 1.29, "mean_absolute_difference_as_percent_of_the_mean_size": 18.0, "mean_absolute_difference_in_changes_between_members_as_percent_of_their_mean_size": 30.3}, "HISS against HSE06": {"on_each_member's_sign": {"agree": 6, "disagree": 0}, "on_each_pair's_order": {"agree": 15, "disagree": 0}, "mean_difference": 0.84, "mean_absolute_difference_as_percent_of_the_mean_size": 11.7, "mean_absolute_difference_in_changes_between_members_as_percent_of_their_mean_size": 29.5}, "r²SCAN against HSE06": {"on_each_member's_sign": {"agree": 6, "disagree": 0}, "on_each_pair's_order": {"agree": 14, "disagree": 1}, "mean_difference": -0.79, "mean_absolute_difference_as_percent_of_the_mean_size": 11.0, "mean_absolute_difference_in_changes_between_members_as_percent_of_their_mean_size": 15.3}}}, {"quantity": "the mean of the two charges' relaxation energies, in eV", "methods_and_checks": ["DFT, in supercells of 120 to 224 sites, with the screened hybrid HSE06, r²SCAN with 1/ε∞ of exact exchange (DD-r²SCAN), the middle-range hybrid HISS and plain r²SCAN. Each has its own band edges and its own curves, along the line between the two charges' minima. A small v is a vacancy. These missed their lab check: 20 in HSE06, mostly in GaN, were too large by 0.17 eV on average (53% of their mean), as an offset and not a factor, though changes within a host were good to 28%."], "members": [{"member": "P_Al", "note": "-3 is never the stable charge. Its own record has further notes.", "HSE06": 1.87, "DD-r²SCAN": 2.01, "HISS": 2.02, "r²SCAN": 1.84}, {"member": "Ru_Al", "note": "-3 is never the stable charge. -4 is never the stable charge. Its own record has further notes. HSE06's, DD-r²SCAN's and r²SCAN's rest on an extended curve.", "HSE06": 2.75, "DD-r²SCAN": 2.88, "HISS": 2.82}, {"member": "Rh_Al", "note": "-3 is never the stable charge. Its own record has further notes.", "HSE06": 1.71, "DD-r²SCAN": 1.85, "HISS": 1.84}, {"member": "W_Al", "note": "-3 is never the stable charge. Its own record has further notes. HSE06's, DD-r²SCAN's, HISS's and r²SCAN's rest on an extended curve.", "HSE06": 2.5, "DD-r²SCAN": 2.37, "HISS": 2.36}, {"member": "Re_Al", "note": "-3 is never the stable charge. Its own record has further notes.", "HSE06": 1.29, "DD-r²SCAN": 1.36, "HISS": 1.35, "r²SCAN": 1.28}, {"member": "Ir_Al", "note": "-3 is never the stable charge. Its own record has further notes.", "HSE06": 1.89, "DD-r²SCAN": 2.0, "HISS": 2.02, "r²SCAN": 1.83}]}, {"quantity": "the classical barrier to capturing an electron, in eV, where the level is in the gap and the curves give one under 2.5", "methods_and_checks": ["DFT, in supercells of 120 to 224 sites, with the screened hybrid HSE06, r²SCAN with 1/ε∞ of exact exchange (DD-r²SCAN), the middle-range hybrid HISS and plain r²SCAN. Each has its own band edges and its own curves, along the line between the two charges' minima. A small v is a vacancy. These missed their lab check: half of 16 in HSE06 were 0.12 to 2.3 eV where the measured activation energy is under 0.09, so a high one doesn't show that the real capture is slow."], "members": [{"member": "P_Al", "note": "-3 is never the stable charge. Its own record has further notes.", "DD-r²SCAN": 0.0, "HISS": 0.03}, {"member": "Ru_Al", "note": "-3 is never the stable charge. -4 is never the stable charge. Its own record has further notes."}, {"member": "Rh_Al", "note": "-3 is never the stable charge. Its own record has further notes.", "DD-r²SCAN": 0.04}, {"member": "W_Al", "note": "-3 is never the stable charge. Its own record has further notes. HSE06's rests on an extended curve."}, {"member": "Re_Al", "note": "-3 is never the stable charge. Its own record has further notes.", "HSE06": 0.0, "r²SCAN": 0.02}, {"member": "Ir_Al", "note": "-3 is never the stable charge. Its own record has further notes.", "HSE06": 0.02, "HISS": 0.03, "r²SCAN": 0.05}]}]}